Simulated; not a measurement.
{"series": "The open step along [11-2] on Rh(111)", "what_changes": "the terraces' width", "about": "These values are gathered from the members' own records, and the series may have further members that aren't given here. A pair of members is compared in the methods that have both. The methods disagree on it if two put it in opposite orders, each by more than any stated margin, and it's otherwise too close to tell if one is within that margin. Signs are counted likewise. A percentage is null where the mean size is within the margin. Agreement between methods doesn't show that they're right.", "quantities": [{"quantity": "the step's energy, in meV/Å", "methods_and_checks": ["Single points in VASP on PBEsol's structures, each stretched to the method's own bulk lattice, at 0 K and with no reconstruction. The slabs are about 18 Å thick, with 0.3 eV of smearing. The method missed our check against 13 measured step energies: r²SCAN+rVV10 was within 20% on Cu, Ag, Pt and Pb, but far off on TiN(111) and Nb(110). Its dipoles were 28% and 76% under two measured ones."], "members": [{"member": "5.3 Å, on (132)", "note": "In r²SCAN+rVV10, spin lowers the thinner slab by 32 meV for each period of step, so that method's values, which are without spin, aren't of its lowest state. The other methods weren't tried with spin.", "r²SCAN+rVV10": 236.4, "PBEsol": 242.6, "RPBE": 187.7, "LDA": 257.6}, {"member": "8.0 Å, on (243)", "note": "In r²SCAN+rVV10, spin lowers the thinner slab by 12 meV for each period of step, so that method's values, which are without spin, aren't of its lowest state. The other methods weren't tried with spin.", "r²SCAN+rVV10": 227.0, "PBEsol": 233.9, "RPBE": 179.8, "LDA": 248.8}, {"member": "10.7 Å, on (354)", "note": "In r²SCAN+rVV10, spin lowers the thinner slab by 22 meV for each period of step, so that method's values, which are without spin, aren't of its lowest state. The other methods weren't tried with spin.", "r²SCAN+rVV10": 227.9, "PBEsol": 234.7, "RPBE": 180.2, "LDA": 249.4}, {"member": "13.3 Å, on (465)", "note": "In r²SCAN+rVV10, spin lowers the thinner slab by 21 meV for each period of step, so that method's values, which are without spin, aren't of its lowest state. The other methods weren't tried with spin.", "r²SCAN+rVV10": 229.2, "PBEsol": 235.3, "RPBE": 180.8, "LDA": 250.0}], "agreement": {"margin": 3.0, "all methods": {"on_each_member's_sign": {"agree": 4, "disagree": 0}, "on_each_pair's_order": {"agree": 3, "disagree": 0, "too_close_to_tell": 3}}, "PBEsol against r²SCAN+rVV10": {"on_each_member's_sign": {"agree": 4, "disagree": 0}, "on_each_pair's_order": {"agree": 3, "disagree": 0, "too_close_to_tell": 3}, "mean_difference": 6.5, "mean_absolute_difference_as_percent_of_the_mean_size": 2.8, "mean_absolute_difference_in_changes_between_members_as_percent_of_their_mean_size": 10.2}, "RPBE against r²SCAN+rVV10": {"on_each_member's_sign": {"agree": 4, "disagree": 0}, "on_each_pair's_order": {"agree": 3, "disagree": 0, "too_close_to_tell": 3}, "mean_difference": -48.0, "mean_absolute_difference_as_percent_of_the_mean_size": 20.9, "mean_absolute_difference_in_changes_between_members_as_percent_of_their_mean_size": 17.6}, "LDA against r²SCAN+rVV10": {"on_each_member's_sign": {"agree": 4, "disagree": 0}, "on_each_pair's_order": {"agree": 3, "disagree": 0, "too_close_to_tell": 3}, "mean_difference": 21.3, "mean_absolute_difference_as_percent_of_the_mean_size": 9.3, "mean_absolute_difference_in_changes_between_members_as_percent_of_their_mean_size": 11.2}}}, {"quantity": "the step's dipole, in debye for each period", "methods_and_checks": ["Single points in VASP on PBEsol's structures, each stretched to the method's own bulk lattice, at 0 K and with no reconstruction. The slabs are about 18 Å thick, with 0.3 eV of smearing. The method missed our check against 13 measured step energies: r²SCAN+rVV10 was within 20% on Cu, Ag, Pt and Pb, but far off on TiN(111) and Nb(110). Its dipoles were 28% and 76% under two measured ones."], "members": [{"member": "5.3 Å, on (132)", "note": "In r²SCAN+rVV10, spin lowers the thinner slab by 32 meV for each period of step, so that method's values, which are without spin, aren't of its lowest state. The other methods weren't tried with spin.", "r²SCAN+rVV10": 0.338, "PBEsol": 0.339, "RPBE": 0.32, "LDA": 0.329}, {"member": "8.0 Å, on (243)", "note": "In r²SCAN+rVV10, spin lowers the thinner slab by 12 meV for each period of step, so that method's values, which are without spin, aren't of its lowest state. The other methods weren't tried with spin.", "r²SCAN+rVV10": 0.382, "PBEsol": 0.373, "RPBE": 0.352, "LDA": 0.363}, {"member": "10.7 Å, on (354)", "note": "In r²SCAN+rVV10, spin lowers the thinner slab by 22 meV for each period of step, so that method's values, which are without spin, aren't of its lowest state. The other methods weren't tried with spin.", "r²SCAN+rVV10": 0.379, "PBEsol": 0.369, "RPBE": 0.348, "LDA": 0.359}, {"member": "13.3 Å, on (465)", "note": "In r²SCAN+rVV10, spin lowers the thinner slab by 21 meV for each period of step, so that method's values, which are without spin, aren't of its lowest state. The other methods weren't tried with spin.", "r²SCAN+rVV10": 0.378, "PBEsol": 0.369, "RPBE": 0.346, "LDA": 0.359}], "agreement": {"margin": 0.02, "all methods": {"on_each_member's_sign": {"agree": 4, "disagree": 0}, "on_each_pair's_order": {"agree": 3, "disagree": 0, "too_close_to_tell": 3}}, "PBEsol against r²SCAN+rVV10": {"on_each_member's_sign": {"agree": 4, "disagree": 0}, "on_each_pair's_order": {"agree": 3, "disagree": 0, "too_close_to_tell": 3}, "mean_difference": -0.00675, "mean_absolute_difference_as_percent_of_the_mean_size": 2.0, "mean_absolute_difference_in_changes_between_members_as_percent_of_their_mean_size": 24.8}, "RPBE against r²SCAN+rVV10": {"on_each_member's_sign": {"agree": 4, "disagree": 0}, "on_each_pair's_order": {"agree": 3, "disagree": 0, "too_close_to_tell": 3}, "mean_difference": -0.0278, "mean_absolute_difference_as_percent_of_the_mean_size": 7.5, "mean_absolute_difference_in_changes_between_members_as_percent_of_their_mean_size": 32.3}, "LDA against r²SCAN+rVV10": {"on_each_member's_sign": {"agree": 4, "disagree": 0}, "on_each_pair's_order": {"agree": 3, "disagree": 0, "too_close_to_tell": 3}, "mean_difference": -0.0168, "mean_absolute_difference_as_percent_of_the_mean_size": 4.5, "mean_absolute_difference_in_changes_between_members_as_percent_of_their_mean_size": 24.8}}}]}